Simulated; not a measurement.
{"formula": "Fe2Rh9Ir", "space_group": "P4/mmm", "property": "electric field gradients and quadrupole couplings", "method": {"name": "r²SCAN", "program": "dft", "known_error": "These runs use the DFT code's usual PAW data, as the ground state did."}, "notes": ["The gradients are for atoms at rest. Vzz is the tensor's principal value of largest size. A coupling is the size of eQVzz/h, for the isotope's tabulated quadrupole moment Q (Stone, IAEA, INDC(NDS)-0833, 2021). A site's number counts its element's sites in the structure's order.", "Spin–orbit coupling is left out, which can move the gradients at and beside Ir. In our tests it moved some heavy elements' by next to nothing, and Bi's in Bi₂Se₃ by over half.", "The gradients are those of the magnetic state, whose order, uneven filling of the orbitals or slight distortion can give a site a gradient or an asymmetry that the structure's symmetry forbids. Where it makes a site's atoms differ, the largest is given. An NQR line leaves out the hyperfine field of that order, which would split it.", "The remaining notes are on the crystal's structure and ground state.", "r²SCAN puts the magnetic metals Cr, Fe and Co too low in energy beside many of their compounds, so one that has been made can seem unstable, most of all where that element is among its competing phases.", "r²SCAN can give a metal moments that are too large, or that the real one lacks, and can choose the wrong order."], "caution": "Some of these results are doubtful; see the notes after them.", "structure": {"cell": {"a": 3.791, "c": 11.36}, "sites": [["Fe", "2g", 0, 0, 0.338], ["Rh", "1c", 0.5, 0.5, 0], ["Rh", "2e", 0, 0.5, 0.5], ["Rh", "2h", 0.5, 0.5, 0.3339], ["Rh", "4i", 0, 0.5, 0.1671], ["Ir", "1a", 0, 0, 0]], "relaxed_in": "r²SCAN", "starting_structure": "a calculated one from the Alexandria database"}, "values": {"sites": {"Fe": {"Vzz_1e21_V_per_m2": -0.14, "asymmetry": 0.0}, "Rh1": {"Vzz_1e21_V_per_m2": null}, "Rh2": {"Vzz_1e21_V_per_m2": 1.05, "asymmetry": 0.99}, "Rh3": {"Vzz_1e21_V_per_m2": -1.06, "asymmetry": 0.0}, "Rh4": {"Vzz_1e21_V_per_m2": null}, "Ir": {"Vzz_1e21_V_per_m2": -2.85, "asymmetry": 0.0, "Vzz_axis": "along c", "isotope": "191Ir", "quadrupole_coupling_size_MHz": 56.3, "highest_NQR_line_MHz": 28.2}}}, "ground_state": {"method": "r²SCAN", "program": "dft", "energy_above_hull_meV_per_atom": 25, "magnetic_order": "antiferromagnetic"}, "notes_on_the_results": {"notes": ["In 10²¹ V/m², Vzz comes out as −0.3 (asymmetry 0.00) at Rh1 and −0.37 (asymmetry 0.44) at Rh4. That isn't given as a value, since it changes much with the k-points.", "At Ir, a coarser mesh of k-points changes the gradient by 8%.", "By Löwdin's projections in the DFT code, Ir's d orbitals hold 7.82 electrons, and dxy + dx²−y² − (dxz + dyz)/2 − dz² is −0.02, with z along the axis of Vzz. These counts move charge from anions to cations, so they compare only between sites with like neighbours, and to about 0.03 electron. A positive imbalance makes Vzz more positive, but uneven p orbitals, which aren't counted, often outweigh it.", "The gradient at Ir is less sure than the known error says.", "At Fe, Rh2 and Rh3, a coarser mesh of k-points may change the gradient by up to a quarter, or by 0.04 × 10²¹ V/m² where it is small.", "Where the asymmetry is near 1, Vzz's sign and axis say little."]}, "run_times": {"this_property": ["r²SCAN single point with electric field gradients (12 atoms, 1,152 k-points, spin-polarised): 80 s on 16 vCPUs (Intel Xeon).", "r²SCAN single point with electric field gradients on a coarser k-mesh as a check (12 atoms, 486 k-points, spin-polarised): 1.7 min on 4 vCPUs (Intel Xeon).", "r²SCAN single point (12 atoms, 486 k-points, spin-polarised): 80 s on 16 vCPUs (Intel Xeon).", "Together these used 50 vCPU-minutes."]}}